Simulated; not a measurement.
{"formula": "ScHf2TaCo8", "space_group": "R3m", "property": "plasma frequency and Fermi velocity", "method": {"name": "r²SCAN", "program": "The DFT code and BoltzTraP2 26.3.1", "known_error": "In our tests on 28 metals, its plasma frequencies missed the measured ones by 13% in the median and were mostly too high, most of all in the magnets Fe and FeSn, at 1.7 and 2.6 times the measured."}, "notes": ["BoltzTraP2 interpolated the bands from 396 irreducible k-points. The sums over the Fermi surface are at 300 K, without spin–orbit coupling. The plasma frequency is Drude's, unscreened. All electrons are taken to have one mean free path λ, which isn't calculated. Correlations that make electrons heavier are left out.", "These are the figures of the magnetic order that is given, and can change much with that order.", "The remaining notes are on the crystal's structure and ground state.", "r²SCAN puts the magnetic metals Cr, Fe and Co too low in energy beside many of their compounds, so one that has been made can seem unstable, most of all where that element is among its competing phases.", "r²SCAN can give a metal moments that are too large, or that the real one lacks, and can choose the wrong order."], "values": {"plasma_frequency_eV": 2.82, "rms_fermi_velocity_1e5_m_per_s": 2.86, "resistivity_times_mean_free_path_1e-16_ohm_m2": 19.4, "lowest_plasma_frequency_eV": 2.65, "highest_plasma_frequency_eV": 2.9, "resistivity_times_mean_free_path_along_best_axis_1e-16_ohm_m2": 18.2, "resistivity_times_mean_free_path_along_worst_axis_1e-16_ohm_m2": 22.3, "spin_polarisation_of_current_percent": 43}, "structure": {"cell": {"a": 4.842, "c": 23.708}, "sites": [["Sc", "3a", 0, 0, 0], ["Hf", "3a", 0, 0, 0.1249], ["Hf", "3a", 0, 0, 0.503], ["Ta", "3a", 0, 0, 0.6278], ["Co", "3a", 0, 0, 0.3136], ["Co", "3a", 0, 0, 0.8135], ["Co", "9b", 0.1662, 0.8338, 0.8975], ["Co", "9b", 0.167, 0.833, 0.3963]], "relaxed_in": "r²SCAN", "starting_structure": "a calculated one, made by putting other elements into a structure from the Materials Project or the Crystallography Open Database and relaxing it with the learned potential PET-OMat"}, "ground_state": {"method": "r²SCAN", "program": "dft", "energy_above_hull_meV_per_atom": 50, "magnetic_order": "ferromagnetic"}, "notes_on_the_results": {"notes": ["The plasma frequency is 2.90 eV in the ab plane and 2.65 along c, with a root mean square of 2.82.", "The resistivity times λ is 18.2 × 10⁻¹⁶ Ω m² in the ab plane and 22.3 along c, with a harmonic mean of 19.4.", "The mean plasma frequency is 2.39 eV for the majority spin and 1.50 eV for the minority spin, which add in squares. In these sums the two spins have 0.26 and 0.24 states per eV and atom, with root-mean-square velocities of 3.36 and 2.19 × 10⁵ m/s. With one relaxation time, the current's spin polarisation is 43%, in favour of the majority spin."]}, "run_times": {"this_property": ["r²SCAN single point with band energies, 5 runs (12 atoms, 784 k-points, spin-polarised): from 34 s (bands at 58 k-points) to 2.0 min (bands at 320 k-points) on 16 vCPUs, summing to 6.4 min.", "BoltzTraP2, band interpolation and Boltzmann transport, 3 runs (12 atoms): from 7 s (20 bands, 58 irreducible k-points) to 7 s (21 bands, 396 irreducible k-points) on 4 vCPUs (Intel Xeon), summing to 21 s.", "Together these used 1.7 vCPU-hours."]}}